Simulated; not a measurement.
{"film": "amorphous SiO₂ of low density", "guest": "Cr", "charge": "+1", "method": "Plane-wave PAW DFT in our DFT code, at Γ, in fixed periodic cells with one added atom of the guest. Many starts were proposed by a learned potential, and r²SCAN found every structure here, with a cutoff of 330 eV, coarse grids and a held total spin. Energies are single points at those structures, with a free spin and the program's search for lower electronic states, in r²SCAN, r²SCAN+rVV10 and PBEsol at 570 eV, and in HSE06 and DD-PBE0 at 510 eV. (The cutoffs are smooth, and the program's warnings quote their upper ends, 10% higher.) Another method may prefer another site, spin or path than r²SCAN's. DD-PBE0 is PBE0 with 1/ε∞ of exact exchange, here 0.51. A full shell with a wide gap was tested for a magnetic state only in r²SCAN. There is no spin–orbit coupling, and no thermal or zero-point term. A cell's highest filled and lowest empty Kohn–Sham levels are given where they lie at the guest, shifted for its images, which can put them outside the gap.", "cells": "The film is modelled by 5 periodic cells, with no surface, which were chosen from 12 for a low energy and a wide gap. Each was built from chosen groups, with no dangling bond, by Wooten, Winer and Weaire's bond switching on our own rough springs, at a chosen 1.8 g/cm³, so its chemistry is assumed, and a deposited film has more defects. The learned potential PET-MAD-S 1.6 then relaxed each, with or without a brief anneal, and kept whichever of 60 or more local disturbances lowered it, and r²SCAN+rVV10 relaxed it to zero stress. This record uses 2 of them.", "check_against_measurements": "This film and charge haven't been checked. In the method's main check, which it missed, singly charged ions' barriers in SiO₂ and As₂Se₃ were about a quarter too low. Six looser comparisons were from 56% too low to 31% too high, and four disputed or doubtful measurements were missed by factors of 2 to 9.", "known_errors": "Cells' barriers scatter by a median 21% of their mean. A missed chain leaves a barrier too high, and a missed site too low. Searched twice as hard from another seed, 11 barriers under 2.8 eV moved by a mean of 7% (37% at worst). Higher ones are usually too high: 11 moved by a mean of 12% (39% at worst), mostly downwards. The RPA, at r²SCAN's structures, differed from 113 full shells' barriers by a mean of 4%, and VASP's r²SCAN from 14 barriers by 1%. In cells four times as large, 9 barriers at charge +1 moved by a mean of 1.4%, and 3 other saddles weren't found again. Real films have rarer and deeper traps, and other defects, than a few small cells do.", "film_alone": {"atoms_in_a_cell": {"Si": 36, "O": 72}, "density_g_per_cm3": 1.97, "r²SCAN_permittivity_at_Γ_as_a_median_of_three_cells": {"static": 3.31, "optical": 1.98}, "gap_at_Γ_eV": {"r²SCAN": 6.48, "r²SCAN+rVV10": 6.36, "PBEsol": 5.73, "HSE06": 7.53, "DD-PBE0": 10.99}}, "definitions": "A cell's barrier is the highest top on the lowest chain of hops found that takes the guest from its lowest site to a site at least 10 Å away, and counts from the lowest site. The search, in r²SCAN, pulled the guest from the low sites in many directions, ran elastic bands between some of them, converged the saddles that mattered, and relaxed to both sides of each. The other methods were run only at the first site and r²SCAN's one or two highest tops, so they can miss their own highest. It's that atom's own barrier, with no field and no other defect. The charge is the whole cell's, and the barrier has no correction for its images. The film's strain energy is that of its atoms as they stand, with the guest taken away, over the untouched film. Its lasting change compares the last site with the first, each emptied and relaxed. Two of the film's atoms count as bonded up to 0.33 Å over their covalent radii's sum, unless both are Si, Ge, B or P and they share two or more N, O or C neighbours. A bond is listed as broken or made only if their distance also changes by over 0.5 Å, and a metal's contacts with metals, Si or Ge aren't listed.", "this_charge's_mean_energy_over_the_stablest_at_mid-gap_eV": {"r²SCAN": 0.0, "HSE06": 0.0}, "mean_barrier_eV": {"r²SCAN": 0.73, "r²SCAN+rVV10": 0.8, "PBEsol": 0.77, "HSE06": 0.52, "DD-PBE0": 0.45}, "methods_spread_percent_of_r²SCAN's": 48, "methods_agree_on_the_cells'_order": true, "rates": {"about": "log₁₀ of the rate a second of such a move, from each method's mean barrier, with an assumed prefactor of 10¹³ a second, no field, and the film and the charge unchanged. An error of 0.2 eV is 1.5 powers of ten at 400 °C.", "100 °C": {"r²SCAN": 3.1, "r²SCAN+rVV10": 2.2, "PBEsol": 2.6, "HSE06": 6.0, "DD-PBE0": 6.9, "r²SCAN's_slowest_and_fastest_cells": [2.1, 4.2]}, "400 °C": {"r²SCAN": 7.5, "r²SCAN+rVV10": 7.0, "PBEsol": 7.2, "HSE06": 9.1, "DD-PBE0": 9.6, "r²SCAN's_slowest_and_fastest_cells": [7.0, 8.1]}}, "by_cell": {"cell 1": {"search": "237 pulls and 19 bands met 53 sites and 22 converged saddles, in 6,265 force calls, of which the last 3,725 gained little or nothing.", "barrier_eV": {"r²SCAN": 0.65, "r²SCAN+rVV10": 0.72, "PBEsol": 0.72, "HSE06": 0.45, "DD-PBE0": 0.4}, "r²SCAN": {"lowest_site": {"film's_bonds_changed": "none", "neighbours_Å": "O 2.10, O 2.11, O 2.60", "guest's_Bader_charge_e": 0.92, "cell's_moment_μB": 5.0, "guest's_Hirshfeld_moment_μB": 4.54, "highest_filled_level": {"over_the_film's_valence_edge_eV": 2.66, "share_on_the_guest": 0.81}, "film's_strain_energy_eV": 0.46, "atoms_within_3.6_Å_of_the_guest_xyz": "O -1.28 1.65 0.15; O 0.79 -1.90 0.46; O 1.52 0.41 -2.07; O -2.89 -0.36 -0.20; O 0.90 2.67 1.21; O -1.66 -2.61 -0.25; Si 2.41 -1.78 0.85; Si -2.89 1.18 0.25; O 3.05 -0.80 -0.28; Si -0.16 -3.18 -0.07; Si -0.67 2.98 0.97; O -1.99 -1.42 2.10; Si -2.68 -1.72 0.64; Si 3.07 0.30 -1.48; O -0.79 0.29 -3.36"}, "highest_top": {"distance_from_the_lowest_site_Å": 4.9, "film's_bonds_changed_since_then": "none", "neighbours_Å": "O 2.20, O 2.35", "guest's_Bader_charge_e": 0.92, "cell's_moment_μB": 5.0, "guest's_Hirshfeld_moment_μB": 4.75, "highest_filled_level": {"over_the_film's_valence_edge_eV": 2.46, "share_on_the_guest": 0.92}, "lowest_empty_level": {"over_the_film's_valence_edge_eV": 3.76, "share_on_the_guest": 0.69}, "film's_strain_energy_eV": 0.41, "atoms_within_3.6_Å_of_the_guest_xyz": "O 1.34 -0.11 1.74; O 1.19 1.61 -1.22; O 0.69 2.30 1.20; Si 1.59 1.43 2.23; Si 0.93 2.94 -0.28; O -2.16 1.81 -1.35; Si 2.30 0.97 -2.26; O 1.61 -0.32 -2.94; Si 1.71 -1.47 2.60"}, "hops": [{"top_eV": 0.3, "neighbours_at_the_top_Å": "O 2.26, O 2.50, O 2.50, O 2.51, O 2.55", "next_site_eV": 0.03, "neighbours_there_Å": "O 2.08, O 2.14, O 2.51", "guest_moves_Å": 2.6, "film's_largest_move_Å": 0.2}, {"top_eV": 0.65, "neighbours_at_the_top_Å": "O 2.20, O 2.35", "next_site_eV": 0.16, "neighbours_there_Å": "O 2.17, O 2.30, O 2.44, O 2.60", "guest_moves_Å": 4.6, "film's_largest_move_Å": 0.2, "lesser_sites_passed": 1}, {"top_eV": 0.39, "neighbours_at_the_top_Å": "O 2.23, O 2.41, O 2.47, O 2.54", "next_site_eV": 0.2, "neighbours_there_Å": "O 2.14, O 2.39, O 2.40, O 2.52", "guest_moves_Å": 2.7, "film's_largest_move_Å": 0.2}, {"top_eV": 0.4, "neighbours_at_the_top_Å": "O 2.19, O 2.35, O 2.49, O 2.59", "next_site_eV": 0.29, "neighbours_there_Å": "O 2.16, O 2.28, O 2.29", "guest_moves_Å": 2.6, "film's_largest_move_Å": 0.3, "lesser_sites_passed": 1}], "film's_bonds_changed_at_the_end": "none", "lasting_change_in_the_film_eV": 0.0}}, "cell 2": {"search": "133 pulls and 2 bands met 49 sites and 25 converged saddles, in 4,752 force calls, of which the last 3,690 gained little or nothing.", "barrier_eV": {"r²SCAN": 0.81, "r²SCAN+rVV10": 0.88, "PBEsol": 0.82, "HSE06": 0.6, "DD-PBE0": 0.49}, "r²SCAN": {"lowest_site": {"film's_bonds_changed": "none", "neighbours_Å": "O 2.11, O 2.12", "guest's_Bader_charge_e": 0.92, "cell's_moment_μB": 5.0, "guest's_Hirshfeld_moment_μB": 4.61, "highest_filled_level": {"over_the_film's_valence_edge_eV": 2.32, "share_on_the_guest": 0.83}, "film's_strain_energy_eV": 0.5, "atoms_within_3.6_Å_of_the_guest_xyz": "O -0.35 -1.58 1.36; O 0.06 1.78 -1.15; O 1.66 2.22 0.75; O 2.50 -1.20 -0.80; Si 0.58 2.99 -0.12; Si -1.41 -2.66 0.64; O -1.39 -2.60 -0.98; O -0.13 0.42 -3.27; Si 0.12 1.94 -2.81; Si -0.07 -1.60 3.04; O -1.71 1.90 2.32"}, "highest_top": {"distance_from_the_lowest_site_Å": 9.2, "film's_bonds_changed_since_then": "none", "neighbours_Å": "O 2.13, O 2.50", "guest's_Bader_charge_e": 0.93, "cell's_moment_μB": 5.0, "guest's_Hirshfeld_moment_μB": 4.75, "highest_filled_level": {"over_the_film's_valence_edge_eV": 2.35, "share_on_the_guest": 0.9}, "lowest_empty_level": {"over_the_film's_valence_edge_eV": 3.63, "share_on_the_guest": 0.74}, "film's_strain_energy_eV": 0.39, "atoms_within_3.6_Å_of_the_guest_xyz": "O -1.95 0.18 -0.85; O 0.22 -1.79 -1.73; O 0.02 -2.62 0.77; O -1.14 2.66 -0.79; Si -0.53 -2.86 -0.74; Si -2.26 1.69 -1.48; O -2.10 -2.44 -0.76; Si -3.01 -1.11 -0.92; O 2.10 -0.36 -2.68"}, "hops": [{"top_eV": 0.7, "neighbours_at_the_top_Å": "O 2.12, O 2.25, O 2.63", "next_site_eV": 0.31, "neighbours_there_Å": "O 2.12, O 2.13", "guest_moves_Å": 3.1, "film's_largest_move_Å": 0.2}, {"top_eV": 0.71, "neighbours_at_the_top_Å": "O 2.13", "next_site_eV": 0.06, "neighbours_there_Å": "O 2.15, O 2.18", "guest_moves_Å": 3.5, "film's_largest_move_Å": 0.3}, {"top_eV": 0.72, "neighbours_at_the_top_Å": "O 2.17", "next_site_eV": 0.27, "neighbours_there_Å": "O 2.20, O 2.24", "guest_moves_Å": 3.0, "film's_largest_move_Å": 0.7}, {"top_eV": 0.56, "neighbours_at_the_top_Å": "O 2.20, O 2.38, O 2.46", "next_site_eV": 0.42, "neighbours_there_Å": "O 2.19, O 2.23", "guest_moves_Å": 2.7, "film's_largest_move_Å": 0.7, "lesser_sites_passed": 1}, {"top_eV": 0.81, "neighbours_at_the_top_Å": "O 2.13, O 2.50", "next_site_eV": 0.71, "neighbours_there_Å": "O 2.17, O 2.20", "guest_moves_Å": 3.1, "film's_largest_move_Å": 0.4}], "film's_bonds_changed_at_the_end": "none", "lasting_change_in_the_film_eV": 0.0}}}, "run_times": ["further relaxations at one charge, in r²SCAN at the searches' cutoff, in our DFT code, 2 runs (109 atoms): 123 to 139 s each on one H100.", "a stretch of the search for hops, in r²SCAN at the searches' cutoff, in our DFT code, 2 runs (109 atoms): 1,012 to 1,336 s each on one H100.", "single points in r²SCAN, with the search for lower states, in our DFT code, 6 runs (108 to 109 atoms): 110 to 719 s each on 8 vCPUs (AMD EPYC 9755).", "single points in r²SCAN, then r²SCAN+rVV10, then PBEsol, with the search for lower states, in our DFT code, 5 runs (109 atoms): 234 to 361 s each on 8 vCPUs (AMD EPYC 9755).", "single points in HSE06, then DD-PBE0, with the search for lower states, in our DFT code, 5 runs (109 atoms): 31 to 49 s each on one H100.", "relaxations of the film with the guest taken out, in r²SCAN at the searches' cutoff, in our DFT code, 2 runs (108 atoms): 175 to 246 s each on 4 vCPUs (AMD EPYC 9755)."]}